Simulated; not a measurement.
{"material": "amorphous Sn₄₀Zn₂₈In₂₇Ge₅ oxide", "family": "amorphous oxide semiconductors", "design": {"base": "Sn", "second": "In", "second_percent": 27, "third": "Zn", "third_percent": 28, "fourth": "Ge", "fourth_percent": 5}, "nominal_atomic_percent": {"Ge": 1.93, "In": 10.44, "O": 61.32, "Sn": 15.47, "Zn": 10.83}, "method": "One cell of this glass, which learned potentials quenched from the melt and DFT then relaxed. One cell's values scatter about the glass's. Springs kept the hot anions from pairing. So fast a quench leaves more disorder than a real glass has, and the composition may really crystallise or unmix. VASP then calculated the cells in r²SCAN+rVV10 at one k-point, without spin. A cell counts as relaxed if no force is over 0.15 eV/Å. A learned potential proposes how the ions follow a strain or a field, and directions in which it slides are pinned. That can leave one cell's modulus a fifth too high. The moduli are Voigt's averages, an upper bound. Neighbours are counted within 1.32 times the cation's usual distance to its three nearest anions, and their means are over the cations. The mean bond length averages each kind of bond's median. The formation energy is from the elements' crystals and molecules, whose runs had their own cutoff and k-meshes, with no correction. The electrons' responses are plain r²SCAN's. ε∞ is from our DFT code, by perturbation theory on a 3×3×3 mesh, with the cells as VASP had relaxed them. The ions' part of κ is VASP's, with Born charges from a finite field at one k-point. The spectrum is VASP's, of independent electrons on a 3×3×3 mesh, with the empty bands raised by HSE06's shift. Tauc's line is fitted where α is 30,000 to 200,000 per cm, and no gap is given where it ends well below the cells' lowest transitions. The index is at 633 nm, from our DFT code's ε∞, with that spectrum's dispersion.", "check_against_measurements": {"summary": "Against measurements on dense films and bulk glasses of oxides and oxynitrides, this method's mean error, and its root-mean-square error in a change, were: density 1% low and 5% (45 cases); Young's modulus 18% low and 21% (29 cases); index 1% high and 3% (34 cases); dielectric constant κ 3% low and 37% (76 cases); Tauc gap 13% low and 23% (31 cases, and 1 with no value). Over amorphous materials of all sorts, they were 1% high and 2% for 50 bond lengths, and 1% high and 13% for 53 coordination numbers. No formation energy or thermal conductivity was compared. Those cases had ε∞ from VASP's finite field at one k-point, so the index and κ with our DFT code's ε∞ haven't been compared with measurements.", "properties": {"density": {"bar": "met", "least_change_taken_as_resolved": "12%"}, "Young's modulus": {"bar": "missed, with an error in a change of 21% (23% among films), against a bar of 11% and 64% for predicting no change", "least_change_taken_as_resolved": "26%"}, "refractive index": {"bar": "missed, with an error in a change of 4.1% among films, against a bar of 3.5% and 19% for predicting no change", "least_change_taken_as_resolved": "7%"}, "dielectric constant κ": {"bar": "missed, with an error in a change of 37% (45% among films), against a bar of 15% and 90% for predicting no change", "least_change_taken_as_resolved": "57%"}, "mean bond length": {"bar": "missed, with an error in a change of 2.7% among films, against a bar of 2% and 22% for predicting no change", "least_change_taken_as_resolved": "4%"}, "mean coordination number": {"bar": "missed, with an error in a change of 13% (15% among films), against a bar of 10% and 69% for predicting no change", "least_change_taken_as_resolved": "17%"}}}, "atoms_in_the_cell": {"Ge": 2, "In": 10, "O": 59, "Sn": 15, "Zn": 10}, "density_g_per_cm3": 6.423, "youngs_modulus_gpa": 116.697, "mean_coordination": 5.486, "mean_bond_length_angstrom": 2.071, "formation_energy_ev_per_atom": -1.724, "static_dielectric_constant": 17.133, "refractive_index": 2.136, "bulk_modulus_gpa": 108.158, "shear_modulus_gpa": 44.197, "electronic_dielectric_constant": 4.325, "hse06_gap_between_levels_at_gamma_ev": 2.425, "failures": [], "structure_from_the_learned_potential": {"cubic_cell_side_angstrom": 10.673, "positions_angstrom": {"Ge": [[0.742, 2.829, 6.11], [7.195, 4.203, 2.194]], "In": [[7.241, 7.446, 4.065], [6.259, 4.59, 5.411], [3.414, 1.226, 10.016], [3.73, 4.898, 8.221], [8.959, 1.67, 1.143], [0.324, 7.519, 4.475], [5.932, 1.722, 7.356], [2.531, 10.408, 6.706], [6.016, 10.214, 10.003], [0.324, 0.492, 3.886]], "O": [[2.695, 3.319, 9.164], [0.213, 6.314, 6.238], [5.93, 6.905, 5.96], [0.01, 3.109, 7.678], [0.441, 2.609, 2.983], [9.091, 0.357, 4.625], [7.748, 2.282, 8.396], [5.789, 8.223, 0.271], [8.129, 10.576, 10.648], [3.386, 6.888, 1.279], [2.342, 7.005, 3.974], [6.784, 10.333, 8.059], [7.737, 4.85, 9.715], [5.318, 1.573, 9.373], [0.233, 5.692, 3.399], [1.841, 0.792, 8.556], [4.959, 6.058, 9.493], [0.727, 5.152, 0.532], [1.493, 1.481, 0.418], [6.938, 2.644, 1.005], [5.858, 3.524, 3.158], [7.731, 5.22, 3.788], [4.287, 0.923, 6.292], [1.372, 1.263, 5.635], [3.669, 2.134, 3.639], [7.279, 7.352, 8.382], [1.716, 8.844, 7.774], [3.887, 2.505, 1.006], [2.956, 9.585, 0.003], [9.581, 8.464, 7.603], [4.633, 8.938, 8.668], [4.102, 9.059, 5.897], [3.096, 6.339, 6.696], [4.496, 5.374, 4.321], [6.151, 0.515, 3.568], [0.535, 8.152, 2.038], [4.87, 3.709, 6.881], [0.013, 9.329, 10.374], [7.034, 9.39, 5.695], [7.805, 8.704, 2.426], [7.05, 2.59, 5.784], [2.603, 4.555, 2.499], [2.16, 3.807, 5.85], [8.421, 2.634, 2.993], [9.804, 0.348, 7.451], [8.946, 7.662, 5.179], [2.039, 0.284, 2.68], [7.98, 5.036, 6.651], [8.679, 7.098, 0.21], [10.065, 10.664, 1.886], [10.273, 5.977, 8.685], [5.302, 8.043, 3.533], [9.936, 3.338, 5.309], [9.875, 2.927, 10.33], [0.482, 9.439, 5.177], [5.213, 0.097, 1.157], [6.213, 5.493, 1.37], [2.415, 6.482, 9.32], [8.882, 4.606, 1.608]], "Sn": [[1.37, 6.907, 7.714], [2.269, 2.487, 2.209], [6.048, 8.523, 7.278], [9.609, 5.182, 10.443], [0.903, 2.487, 9.342], [9.154, 9.66, 6.033], [4.097, 7.237, 5.031], [8.958, 6.61, 7.23], [5.267, 1.788, 2.298], [9.738, 4.109, 3.463], [1.567, 6.305, 1.872], [6.766, 6.541, 10.26], [3.809, 7.737, 10.136], [9.148, 8.931, 0.991], [1.33, 9.974, 1.097]], "Zn": [[8.466, 0.509, 8.755], [5.871, 9.229, 2.128], [8.654, 3.261, 6.984], [4.476, 5.405, 2.283], [7.63, 1.492, 4.366], [3.731, 2.631, 5.496], [0.226, 9.804, 8.538], [2.442, 5.031, 4.445], [5.271, 10.312, 4.969], [6.836, 3.108, 9.836]]}}, "structure_relaxed_by_dft": {"cubic_cell_side_angstrom": 10.65, "positions_angstrom": {"Ge": [[0.745, 2.83, 6.103], [7.175, 4.19, 2.191]], "In": [[7.226, 7.427, 4.048], [6.246, 4.579, 5.404], [3.414, 1.213, 10.001], [3.719, 4.883, 8.202], [8.935, 1.662, 1.141], [0.322, 7.508, 4.455], [5.924, 1.722, 7.34], [2.533, 10.389, 6.692], [6.013, 10.19, 9.98], [0.33, 0.491, 3.882]], "O": [[2.686, 3.319, 9.15], [0.22, 6.292, 6.213], [5.921, 6.885, 5.947], [0.013, 3.112, 7.672], [0.437, 2.603, 2.978], [9.075, 0.351, 4.615], [7.733, 2.273, 8.387], [5.775, 8.21, 0.268], [8.109, 10.546, 10.633], [3.378, 6.881, 1.271], [2.337, 6.995, 3.957], [6.774, 10.315, 8.032], [7.709, 4.833, 9.695], [5.312, 1.582, 9.353], [0.228, 5.68, 3.386], [1.837, 0.791, 8.533], [4.944, 6.053, 9.46], [0.728, 5.122, 0.528], [1.479, 1.468, 0.426], [6.912, 2.628, 1.01], [5.834, 3.516, 3.164], [7.725, 5.203, 3.784], [4.288, 0.919, 6.28], [1.385, 1.267, 5.619], [3.658, 2.116, 3.632], [7.267, 7.344, 8.363], [1.723, 8.827, 7.754], [3.874, 2.515, 0.995], [2.938, 9.563, 10.64], [9.573, 8.443, 7.596], [4.613, 8.928, 8.639], [4.097, 9.04, 5.881], [3.096, 6.336, 6.688], [4.486, 5.356, 4.318], [6.141, 0.489, 3.527], [0.519, 8.129, 2.031], [4.866, 3.697, 6.874], [0.018, 9.312, 10.352], [7.02, 9.373, 5.673], [7.78, 8.682, 2.419], [7.034, 2.582, 5.764], [2.594, 4.543, 2.495], [2.164, 3.815, 5.86], [8.402, 2.622, 2.985], [9.792, 0.362, 7.427], [8.929, 7.646, 5.164], [2.051, 0.271, 2.685], [7.958, 5.016, 6.644], [8.665, 7.08, 0.21], [10.041, 10.641, 1.894], [10.248, 5.946, 8.663], [5.285, 8.006, 3.51], [9.914, 3.335, 5.3], [9.85, 2.912, 10.313], [0.495, 9.421, 5.178], [5.165, 0.103, 1.134], [6.202, 5.484, 1.363], [2.392, 6.474, 9.312], [8.869, 4.589, 1.6]], "Sn": [[1.363, 6.896, 7.695], [2.264, 2.485, 2.203], [6.031, 8.507, 7.255], [9.583, 5.164, 10.417], [0.901, 2.478, 9.33], [9.139, 9.635, 6.025], [4.087, 7.222, 5.015], [8.942, 6.59, 7.21], [5.253, 1.79, 2.283], [9.712, 4.1, 3.455], [1.566, 6.283, 1.861], [6.749, 6.528, 10.235], [3.795, 7.728, 10.107], [9.137, 8.906, 0.997], [1.329, 9.954, 1.102]], "Zn": [[8.462, 0.506, 8.745], [5.839, 9.229, 2.136], [8.644, 3.242, 6.979], [4.473, 5.416, 2.28], [7.61, 1.476, 4.351], [3.73, 2.633, 5.483], [0.243, 9.801, 8.524], [2.429, 5.016, 4.438], [5.259, 10.31, 4.957], [6.788, 3.101, 9.814]]}}, "run_times": ["r²SCAN response to a field in our DFT code, 4 runs (96 to 98 atoms): 27 to 30 s each on one H100."]}